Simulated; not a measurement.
{"formula": "Cs2Cu2GeBr6", "space_group": "C2/m", "property": "band gap", "method": {"name": "HSE06, without phonons or spin–orbit coupling, but for the values that name the coupling", "program": "dft", "known_error": "In our tests on 80 compounds of Cu or Ag, HSE06 missed the measured gap by 0.35 eV on average, and was usually too narrow."}, "notes": ["HSE06's band edges were sought on its k-mesh, at points where the ground state's bands lie at or near their edges, and where its own levels pointed to a narrower gap. So a place that symmetry doesn't fix is usually taken from those bands, and is only rough.", "Coordinates of k are in the reciprocal axes of the conventional cell.", "The remaining notes are on the crystal's structure and ground state.", "r²SCAN binds monovalent Cu in halides too weakly against divalent Cu and the metal, by 0.3 to 0.5 eV for each Cu atom in our tests against measurement. So it makes the real CuCl, CuBr and CuI unstable, and halides with less Cu too stable."], "values": {"band_gap_eV": 2.03, "gap_type": "indirect", "valence_top_at": "near k = (0, 0.51, 0.5)", "conduction_bottom_at": "zone-boundary point k = (0, 0, 0.5)", "least_direct_gap_eV": 2.3, "least_direct_gap_at": "zone-boundary point k = (0, 0, 0.5)", "band_gap_with_spin_orbit_eV": 2.02}, "structure": {"cell": {"a": 13.543, "b": 7.789, "c": 7.824, "beta": 122.99}, "sites": [["Cs", "4i", 0.2429, 0, 0.7344], ["Cu", "4i", 0.4394, 0, 0.3052], ["Ge", "2a", 0, 0, 0], ["Br", "4i", 0.2446, 0, 0.2272], ["Br", "8j", 0.0203, 0.2432, 0.2766]], "relaxed_in": "r²SCAN+rVV10", "starting_structure": "a calculated one from the Alexandria database"}, "ground_state": {"method": "r²SCAN+rVV10", "program": "dft", "energy_above_hull_meV_per_atom": 45, "band_gap_eV": 1.14, "magnetic_order": "none"}, "notes_on_the_results": {"notes": ["The gap with spin–orbit coupling is HSE06's, less the 0.01 eV that the coupling takes from the gap in r²SCAN on this structure."]}, "run_times": {"this_property": ["HSE06 single point with band energies (11 atoms, 48 k-points, bands at 5 k-points): 72 s on 16 vCPUs (Intel Xeon).", "r²SCAN single point, 2 runs (11 atoms): 10 s (3×3×3 k-mesh) and 24 s (120 k-points) on 4 vCPUs (Intel Xeon).", "r²SCAN single point with band energies (11 atoms, 3×3×3 k-mesh, bands at 82 k-points): 13 s on 16 vCPUs (Intel Xeon).", "r²SCAN single point with band energies (11 atoms, 3×3×3 k-mesh, bands at 15 k-points): 14 s on 4 vCPUs (Intel Xeon).", "r²SCAN+SOC single point with band energies (11 atoms, 3×3×3 k-mesh, with a search for the band edges over many further k-points): 9 s on 16 vCPUs (AMD EPYC).", "Together these used 28 vCPU-minutes.", "Of these, the runs added for a study of the band edges with spin–orbit coupling (methods run: r²SCAN, r²SCAN+SOC) used 9.1 vCPU-minutes.", "A calculation may also rest on runs that weren't added for it."]}}